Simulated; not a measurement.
{"material": "amorphous SiO₂/largely crystalline HfO₂ with an oxide layer of 50% Ba and 50% Bi", "family": "dipole layers between amorphous silica and largely crystalline hafnia", "design": {"dopant": "Ba", "codopant": "Bi", "share": 50}, "added_cations_1e14_per_cm2": {"Ba": 3.63, "Bi": 3.63}, "method": "Learned potentials made this structure. NEP89 quenched the two films, and PET-MAD relaxed them, and then, with every mass set to 25 u, melted the middle of the stack at 5000 K, held it at 3200 K for 4.5 ps, cooled it to 1400 K in 9 ps and then to 100 K, and relaxed it. r²SCAN at 500 eV (PAW, Γ point, dipole correction) then relaxed it for up to 12 steps, towards 0.12 eV/Å. Atoms tagged 0 stayed where the potentials put them, and those tagged 2 moved as one body. The undoped stacks' and crystalline oxides' values were calculated beforehand in the DFT code, with the same PAW files. A threshold shift is the vacuum step of a blank, which is the same stack with a layer of HfO₂, less this stack's.", "check_against_measurements": "This method missed its check: for six elements, differences between mean shifts were 0.32 V off, where 0.25 was allowed and predicting no change gives 0.44. That supports a large change's direction, and not its size. The other quantities are unchecked. No measured shift was compared for Ba. No measured shift was compared for Bi.", "limits": "There is no silicon channel, gate metal or fixed charge, and the layer was put at the interface by hand. The potentials have no explicit long-range electrostatics. PET-MAD's energies favour large dipoles more than r²SCAN's do, so it probably exaggerates differences between layers. The slab's free faces can set its gap. The melt's height is fixed by an assumed volume for each oxide, which the added thickness mostly repeats.", "note": "This is one small glass. Its step scatters from glass to glass by 0.6 to 1.2 V, depending on the layer, so only the mean of many is a prediction. A state's shares are as the DFT code divides it among the atoms, and another division would give other shares.", "zero_of_the_shifts": "The blank only adds HfO₂ to HfO₂, which should shift nothing, yet its vacuum step lies 0.26 ± 0.05 V from that of the stack with no layer, for an unknown cause. So the zero of these shifts is unsure by about that much, and those from the blank were mostly more negative than the measured ones.", "threshold_shift_of_all_cells_V": {"mean": -1.156, "standard_error": 0.077, "cells": 127, "mean_from_the_stack_with_no_layer": -0.893}, "r2SCAN": {"vacuum_step_hafnia_less_silica_eV": 0.676, "slab_gap_eV": 3.214, "highest_filled_state_shares": {"O": 0.95, "Si": 0.0, "Hf": 0.04, "Bi": 0.0, "Ba": 0.0}, "lowest_empty_state_shares": {"O": 0.47, "Si": 0.04, "Hf": 0.01, "Bi": 0.47, "Ba": 0.01}, "threshold_shift_V": -2.058, "largest_force_left_eV_per_angstrom": 0.059, "dopants": {"Ba": {"effective_coordination_number": 6.28, "oxygen_bond_angstrom": 2.708, "share_of_its_oxygens_on_Si": 0.52, "share_of_its_oxygens_on_Hf": 0.52}, "Bi": {"effective_coordination_number": 3.05, "oxygen_bond_angstrom": 2.147, "share_of_its_oxygens_on_Si": 0.5, "share_of_its_oxygens_on_Hf": 0.57}}, "Si_O_Si_bridges": 42, "oxygens_on_one_Si": 12, "O_O_bonds": 0}, "structure_from_the_learned_potentials": {"cell_angstrom": [10.5, 10.5, 30.0], "elements": "O O O O O O O O Si O Si O O O Si O Si O O Si O Si O O Si Si Si O O O Si O O O Si O Si O O O Si O O O O O O O O Si Si Si Si O Si O O O O Si O O Si O Si O Si O O O Si Si Hf O O Hf Hf O O O O Hf O O O O O Hf O Hf O O O O Hf O O Hf O Hf O Hf O O O O O O Hf O O O O Hf Hf Hf O Hf O O Hf O O O Hf O Hf O O O Hf Hf O O Hf O Hf O O O Hf O Hf O O Bi O O O O Ba O Ba Ba O O O Ba Bi Bi Bi O", "tags": "001010101101101100101000000111100101010101101000101000101111001110101011212122221212212111121121211212122211222212112122112122122122112111121211111111111111111111", "positions_angstrom": [[5.346, 7.885, 5.68], [6.791, 5.822, 6.081], [8.62, 9.582, 12.823], [0.037, 2.566, 6.896], [5.875, 2.968, 12.008], [3.437, 4.273, 8.315], [7.563, 5.15, 10.32], [1.665, 0.792, 5.928], [4.859, 9.865, 11.006], [5.486, 0.352, 9.903], [1.586, 2.216, 6.69], [5.142, 4.943, 10.384], [10.087, 7.574, 11.924], [2.336, 8.826, 7.426], [6.908, 1.056, 9.53], [1.697, 3.464, 10.032], [7.77, 0.373, 6.529], [4.191, 5.452, 6.056], [6.512, 2.638, 9.534], [1.474, 7.513, 7.903], [4.334, 9.257, 18.6], [8.383, 5.905, 6.35], [7.542, 0.557, 8.124], [5.347, 9.317, 7.876], [9.937, 8.491, 6.14], [5.214, 8.133, 8.991], [2.143, 9.734, 6.065], [4.138, 5.969, 18.425], [6.093, 9.567, 12.035], [4.192, 8.649, 10.134], [9.391, 8.224, 13.332], [5.153, 6.782, 8.076], [8.458, 3.424, 8.216], [0.332, 3.446, 12.193], [2.932, 2.97, 9.13], [3.638, 10.409, 11.889], [5.375, 6.476, 6.479], [6.358, 6.266, 12.367], [8.534, 5.994, 7.975], [1.971, 8.377, 12.03], [9.028, 3.075, 6.718], [1.69, 5.821, 18.837], [9.946, 4.762, 9.926], [8.937, 9.77, 6.23], [1.354, 5.766, 11.458], [9.098, 7.178, 5.604], [3.725, 9.862, 5.624], [1.899, 6.135, 7.123], [7.854, 0.659, 10.806], [8.52, 4.809, 9.086], [7.446, 10.481, 12.241], [2.922, 4.879, 6.884], [5.168, 9.394, 6.248], [10.449, 7.977, 7.595], [6.008, 2.342, 13.515], [0.84, 8.941, 5.361], [6.38, 7.508, 9.989], [0.006, 8.67, 14.448], [8.388, 7.192, 14.052], [2.739, 5.943, 17.545], [6.382, 10.398, 5.815], [2.355, 1.893, 8.076], [1.047, 7.358, 11.155], [4.042, 2.547, 10.201], [5.431, 3.351, 10.515], [8.192, 1.866, 6.021], [2.692, 9.551, 12.964], [2.261, 3.598, 6.092], [1.399, 7.47, 9.559], [8.988, 4.465, 5.866], [0.67, 4.341, 10.91], [6.284, 6.084, 10.81], [3.956, 2.422, 24.214], [4.136, 7.558, 20.495], [2.667, 4.175, 24.584], [4.418, 3.917, 15.278], [1.29, 4.174, 23.114], [0.168, 9.425, 22.817], [7.948, 5.918, 22.623], [7.942, 9.419, 22.623], [4.535, 1.979, 14.08], [3.952, 9.422, 24.214], [4.493, 5.751, 14.595], [5.421, 5.923, 22.816], [5.107, 7.672, 24.635], [6.667, 4.247, 20.97], [2.694, 9.423, 22.631], [5.596, 7.74, 18.529], [1.551, 7.522, 20.923], [0.144, 4.085, 19.443], [6.848, 2.748, 18.849], [7.912, 7.671, 24.575], [7.142, 0.652, 20.948], [10.119, 3.982, 17.53], [1.29, 7.675, 23.116], [9.245, 7.718, 20.838], [2.662, 0.673, 24.585], [3.227, 9.407, 20.35], [9.673, 5.994, 19.157], [3.958, 5.922, 24.212], [10.276, 4.807, 14.927], [6.541, 4.174, 23.109], [4.013, 0.762, 20.412], [10.353, 7.675, 24.639], [5.108, 4.173, 24.636], [2.664, 7.675, 24.587], [10.163, 7.971, 17.357], [1.547, 4.214, 20.999], [9.201, 9.422, 24.206], [2.698, 5.926, 22.63], [0.17, 2.425, 22.818], [5.417, 9.425, 22.819], [4.02, 4.06, 20.225], [9.203, 2.424, 24.207], [5.61, 4.245, 18.945], [0.522, 0.705, 19.127], [5.104, 0.674, 24.638], [2.896, 2.348, 20.562], [7.911, 0.675, 24.572], [10.351, 0.674, 24.636], [0.154, 7.843, 19.407], [6.735, 7.64, 20.985], [7.914, 4.176, 24.584], [7.237, 8.812, 18.656], [6.534, 0.674, 23.106], [7.945, 2.432, 22.623], [7.898, 9.297, 20.462], [0.173, 5.926, 22.823], [10.355, 4.172, 24.638], [1.457, 0.748, 20.976], [1.288, 0.674, 23.114], [9.202, 5.922, 24.209], [6.817, 5.883, 18.855], [9.158, 4.204, 20.78], [6.537, 7.674, 23.106], [1.698, 9.394, 19.033], [2.973, 5.946, 20.52], [2.549, 3.584, 14.282], [0.44, 0.385, 17.044], [2.696, 2.42, 22.632], [8.094, 5.986, 20.536], [5.418, 2.425, 22.818], [7.89, 2.522, 20.478], [2.523, 7.253, 16.679], [1.702, 2.458, 18.922], [0.763, 3.316, 15.957], [9.659, 9.76, 19.503], [3.524, 8.731, 14.072], [1.848, 0.305, 13.59], [2.559, 4.642, 16.545], [8.574, 5.948, 16.748], [6.45, 3.547, 14.485], [2.892, 9.718, 16.572], [1.827, 6.372, 14.357], [5.863, 7.559, 16.526], [7.095, 1.132, 13.349], [9.653, 2.105, 19.557], [8.507, 4.73, 13.051], [5.641, 7.488, 14.38], [2.45, 2.225, 12.724], [9.503, 9.571, 16.294], [5.077, 3.762, 17.069]]}, "structure_after_r2SCAN": {"cell_angstrom": [10.5, 10.5, 30.0], "elements": "O O O O O O O O Si O Si O O O Si O Si O O Si O Si O O Si Si Si O O O Si O O O Si O Si O O O Si O O O O O O O O Si Si Si Si O Si O O O O Si O O Si O Si O Si O O O Si Si Hf O O Hf Hf O O O O Hf O O O O O Hf O Hf O O O O Hf O O Hf O Hf O Hf O O O O O O Hf O O O O Hf Hf Hf O Hf O O Hf O O O Hf O Hf O O O Hf Hf O O Hf O Hf O O O Hf O Hf O O Bi O O O O Ba O Ba Ba O O O Ba Bi Bi Bi O", "tags": "001010101101101100101000000111100101010101101000101000101111001110101011212122221212212111121121211212122211222212112122112122122122112111121211111111111111111111", "positions_angstrom": [[5.346, 7.885, 5.68], [6.791, 5.822, 6.081], [8.573, 9.528, 12.748], [0.037, 2.566, 6.896], [5.979, 2.983, 11.932], [3.437, 4.273, 8.315], [7.551, 5.144, 10.302], [1.665, 0.792, 5.928], [4.803, 9.852, 10.994], [5.427, 0.352, 9.89], [1.586, 2.216, 6.69], [5.135, 4.944, 10.321], [10.051, 7.546, 11.82], [2.336, 8.826, 7.426], [6.856, 1.049, 9.514], [1.67, 3.454, 9.988], [7.77, 0.373, 6.529], [4.191, 5.452, 6.056], [6.455, 2.627, 9.439], [1.474, 7.513, 7.903], [4.176, 9.004, 18.566], [8.383, 5.905, 6.35], [7.542, 0.557, 8.124], [5.347, 9.317, 7.876], [9.937, 8.491, 6.14], [5.214, 8.133, 8.991], [2.143, 9.734, 6.065], [3.984, 5.741, 18.337], [6.043, 9.552, 12.001], [4.164, 8.631, 10.105], [9.35, 8.163, 13.242], [5.153, 6.782, 8.076], [8.458, 3.424, 8.216], [0.242, 3.393, 12.111], [2.932, 2.97, 9.13], [3.568, 10.347, 11.878], [5.375, 6.476, 6.479], [6.286, 6.226, 12.348], [8.534, 5.994, 7.975], [1.953, 8.307, 12.006], [9.028, 3.075, 6.718], [1.521, 5.6, 18.712], [9.951, 4.786, 9.877], [8.937, 9.77, 6.23], [1.34, 5.721, 11.429], [9.098, 7.178, 5.604], [3.725, 9.862, 5.624], [1.899, 6.135, 7.123], [7.802, 0.665, 10.786], [8.52, 4.809, 9.086], [7.4, 10.451, 12.213], [2.922, 4.879, 6.884], [5.168, 9.394, 6.248], [10.449, 7.977, 7.595], [5.969, 2.327, 13.44], [0.84, 8.941, 5.361], [6.38, 7.51, 9.98], [-0.036, 8.611, 14.35], [8.39, 7.099, 13.954], [2.595, 5.762, 17.457], [6.382, 10.398, 5.815], [2.355, 1.893, 8.076], [1.028, 7.31, 11.125], [4.027, 2.559, 10.216], [5.432, 3.359, 10.475], [8.192, 1.866, 6.021], [2.627, 9.48, 12.959], [2.261, 3.598, 6.092], [1.41, 7.439, 9.537], [8.988, 4.465, 5.866], [0.639, 4.315, 10.878], [6.266, 6.077, 10.796], [3.756, 2.175, 24.08], [3.945, 7.297, 20.417], [2.467, 3.928, 24.45], [4.255, 3.803, 15.179], [1.09, 3.927, 22.98], [-0.032, 9.178, 22.684], [7.748, 5.67, 22.49], [7.742, 9.172, 22.489], [4.455, 1.96, 13.867], [3.753, 9.175, 24.081], [4.317, 5.648, 14.51], [5.221, 5.676, 22.682], [4.907, 7.425, 24.501], [6.474, 3.997, 20.83], [2.494, 9.176, 22.498], [5.446, 7.498, 18.596], [1.365, 7.284, 20.792], [-0.048, 3.831, 19.33], [6.687, 2.508, 18.695], [7.712, 7.424, 24.442], [6.961, 0.413, 20.811], [9.928, 3.719, 17.411], [1.09, 7.428, 22.982], [9.053, 7.479, 20.706], [2.462, 0.426, 24.452], [3.017, 9.154, 20.279], [9.501, 5.746, 19.038], [3.758, 5.675, 24.078], [10.159, 4.62, 14.862], [6.342, 3.927, 22.975], [3.821, 0.511, 20.321], [10.153, 7.428, 24.505], [4.909, 3.926, 24.503], [2.464, 7.428, 24.454], [9.99, 7.724, 17.226], [1.357, 3.971, 20.861], [9.001, 9.175, 24.073], [2.498, 5.679, 22.497], [-0.029, 2.178, 22.684], [5.217, 9.178, 22.685], [3.836, 3.802, 20.104], [9.003, 2.177, 24.074], [5.437, 3.991, 18.833], [0.341, 0.473, 19.011], [4.904, 0.427, 24.505], [2.717, 2.099, 20.442], [7.711, 0.428, 24.438], [10.151, 0.426, 24.502], [-0.023, 7.604, 19.285], [6.524, 7.409, 20.777], [7.714, 3.929, 24.451], [7.063, 8.626, 18.521], [6.334, 0.427, 22.973], [7.745, 2.184, 22.49], [7.738, 9.077, 20.324], [-0.026, 5.678, 22.689], [10.156, 3.925, 24.504], [1.266, 0.503, 20.847], [1.088, 0.427, 22.98], [9.003, 5.674, 24.076], [6.66, 5.614, 18.733], [8.971, 3.957, 20.661], [6.337, 7.427, 22.972], [1.522, 9.16, 18.92], [2.787, 5.683, 20.412], [2.408, 3.45, 14.182], [0.277, 0.175, 16.928], [2.496, 2.173, 22.498], [7.925, 5.731, 20.41], [5.218, 2.178, 22.684], [7.698, 2.273, 20.347], [2.395, 7.092, 16.618], [1.53, 2.209, 18.783], [0.634, 3.112, 15.876], [9.487, 9.521, 19.361], [3.443, 8.672, 14.08], [1.761, 0.226, 13.553], [2.41, 4.487, 16.428], [8.382, 5.71, 16.66], [6.356, 3.508, 14.454], [2.778, 9.581, 16.579], [1.655, 6.26, 14.336], [5.712, 7.281, 16.513], [7.051, 1.102, 13.32], [9.475, 1.864, 19.458], [8.426, 4.644, 13.016], [5.474, 7.386, 14.438], [2.329, 2.112, 12.634], [9.35, 9.355, 16.2], [4.854, 3.492, 16.96]]}, "run_times": ["melt and quench of 2 cells with the learned potential PET-MAD, 64 runs (162 atoms): 2,281 to 5,493 s each on 4 vCPUs (AMD EPYC, Intel Xeon).", "r²SCAN relaxation, 128 runs (162 atoms): 98 to 1,058 s each on 16 vCPUs (AMD EPYC, Intel Xeon).", "HSE06 single point, 4 runs (162 atoms): 398 to 1,083 s each on 16 vCPUs (AMD EPYC, Intel Xeon)."]}